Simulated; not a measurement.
{"material": "Co(0001) on SiO₂(101) (α-cristobalite structure)", "family": "metal films on oxides and halides", "design": {"metal": "Co(0001)", "substrate": "cristobalite-SiO2(101)"}, "interface": "Co(0001) on SiO₂(101) (α-cristobalite structure)", "metal_structure": "hcp", "model": "A clean film on a clean face, at 0 K. It is strained to a common cell with at least six of its atoms to a layer, and never to a smaller one or a multiple of that, even where the two lattices match, so it usually meets the face at many different sites. The work of adhesion is the work to part them, or twice the metal's surface energy if that is less. The contact angle follows from it by the Young–Dupré equation.", "method": "r²SCAN+rVV10 with PAW, in the DFT code. The learned potential PET-MAD searched for the face's reconstruction and the film's placing, and DFT relaxed the lowest that it found, with the ceramic's lower half held and the film's outer layers rigid. There is no dipole correction. The search had left different reconstructions on the slab's top and its underside, and the film was laid on each. The first is the top's, and the second is the underside's, copied to the top. The work is counted from the more stable interface, which is the second, to the lower of the two bare slabs and of the two free films. The structures, the distances and the work before the sides relax are that interface's. The ceramic's surface energy is that of a slab with the lower of those two reconstructions on both sides, by r²SCAN+rVV10, with its own PAW datasets and a smooth cutoff centred on 540 eV. Each material's crystal, the ceramic's surface energy and the metal's were calculated once beforehand, and aren't among this design's timed runs. The crystals are from the DFT code, and a surface energy whose method isn't given above is from the DFT code.", "check_against_measurements": {"summary": "The work of adhesion was compared with published wetting, mostly read at second hand (Harding 1970, Ogino 1973, Li 1992, Gladkikh 2015, and others). Nearly all is of liquid drops, whose works were divided by 0.78, the median ratio of the liquids' measured tensions to the calculated surface energies. On 46 pairs, changes were 0.73 J/m² off, against 0.84 for predicting none, but changes of substrate alone were no better than predicting none, and Fe, Co and Ni on silica came out about 1 J/m² too low. So the least change is supported only for a change of metal. A single contact angle, fitted to all pairs, does better, at 0.60. Pairs that reacted in the laboratory were left out, though some are allowed here, such as Ti on MgO. The angle was not scored, and the height and the barrier are unchecked. Three pairs that were found later, on Y₂O₃ and BaTiO₃, were missed by 0.4 to 0.6 J/m², and leave those figures nearly as they are. Only 16 of the listed crystals were compared, so the rest are unchecked, as are films of Sb, Bi and compounds.", "properties": {"work of adhesion": {"bar": "missed, with an error in a change of 0.73 J/m² where at most 0.45 was allowed, and 73% of signs right where 80% were needed", "least_change_taken_as_resolved": "0.8 J/m²"}}, "failed": {"a work of adhesion's change between two substrates": "an error in a change of 0.68 J/m², against a bar of 0.45 and 0.60 for predicting no change"}}, "warnings": ["The pair was screened for reactions by a potential with no spin, which can miss this metal's."], "caution": "Some of these results are doubtful; see the notes after them.", "work_of_adhesion_J_per_m2": null, "work_to_part_J_per_m2": null, "work_to_part_before_sides_relax_J_per_m2": null, "work_to_part_by_PET_MAD_J_per_m2": null, "given_back_as_sides_relax_J_per_m2": null, "contact_angle_degrees": null, "metal_surface_energy_J_per_m2": 2.55, "ceramic_surface_energy_mean_of_both_faces_J_per_m2": 0.78, "first_layer_above_highest_ceramic_atom_angstrom": null, "first_layer_to_nearest_ceramic_atom": null, "in_the_top_angstrom_of_a_cell_of_the_bare_face": "1 O, for the reconstruction under the film", "area_angstrom2": 40.8, "film_principal_strains": [-0.0065, -0.0236], "angle_as_laid_between_film_shortest_in_plane_bond_and_face_shortest_repeat_degrees": 0.0, "k_mesh": [5, 3, 1], "electron_barrier_with_HSE06_edges_eV": null, "ceramic_HSE06_gap_on_its_mesh_eV": 7.63, "barrier_range_over_the_middle_atoms_eV": null, "barrier_definition": "The bulk's HSE06 conduction edge, lined up on the electrostatic potential at the slab's middle atoms, less the slab's r²SCAN+rVV10 Fermi level. The range is the span of those atoms' line-ups. That span is between single sites of a thin, relaxed slab, and isn't the mean's error. In 173 test designs the innermost atoms alone moved the mean by at most about 0.25 eV.", "crystals": ["SiO₂ is indexed in P41212, with a = 4.897 Å, c = 6.746 Å, as DFT relaxed it. It started from the Crystallography Open Database's entry 9009686, which PET-MAD relaxed first."], "structure_relaxed_by_PET_MAD": {"cell_angstrom": [[0.0, 4.897, 0.0], [-8.336, 0.0, 0.0], [0.0, 0.0, 34.498]], "elements": ["O", "O", "Si", "O", "Si", "O", "O", "Si", "O", "Si", "O", "O", "O", "O", "Si", "O", "Si", "O", "O", "Si", "O", "Si", "O", "O", "O", "O", "Si", "O", "Si", "O", "O", "Si", "O", "Si", "O", "O", "O", "O", "Si", "O", "Si", "O", "O", "Si", "O", "Si", "O", "O", "Co", "Co", "Co", "Co", "Co", "Co", "Co", "Co", "Co", "Co", "Co", "Co", "Co", "Co", "Co", "Co", "Co", "Co", "Co", "Co", "Co", "Co", "Co", "Co", "Co", "Co", "Co", "Co", "Co", "Co", "Co", "Co"], "positions_angstrom": [[-5.527, 2.805, 5.5], [-7.74, 1.498, 6.55], [-0.417, 0.959, 7.697], [-0.844, 4.324, 7.425], [-4.929, 3.761, 6.72], [-5.401, 0.38, 6.678], [-5.673, 2.808, 7.857], [-6.161, 1.785, 6.639], [-1.748, 1.863, 7.692], [-2.122, 3.423, 7.845], [-3.333, 3.756, 6.838], [-7.99, 1.087, 9.103], [-2.543, 3.732, 9.364], [-5.753, 1.016, 10.438], [-7.338, 0.741, 10.53], [-7.6, 4.087, 10.88], [-2.906, 3.867, 10.928], [-3.278, 0.513, 11.217], [-4.184, 2.96, 11.312], [-4.594, 1.408, 11.488], [-8.035, 1.65, 11.67], [-0.061, 3.191, 11.965], [-1.648, 3.438, 11.833], [-5.13, 1.146, 13.0], [-7.968, 3.582, 13.476], [-3.094, 0.962, 14.669], [-4.68, 0.745, 14.483], [-5.037, 4.096, 14.789], [-0.178, 3.837, 14.965], [-0.571, 0.488, 15.199], [-1.486, 2.944, 15.297], [-1.844, 1.398, 15.573], [-5.474, 1.634, 15.58], [-5.752, 3.185, 15.909], [-7.334, 3.454, 16.002], [-2.202, 1.262, 17.154], [-5.138, 3.534, 17.367], [-1.513, 1.27, 19.711], [-2.688, 0.945, 18.642], [-3.053, 4.285, 18.817], [-6.971, 4.169, 19.859], [-7.51, 0.315, 18.698], [-7.753, 2.782, 19.87], [-8.265, 1.283, 19.8], [-3.97, 1.846, 19.048], [-4.379, 3.379, 18.762], [-5.401, 3.912, 19.918], [-7.616, 0.308, 21.015], [-11.805, 7.615, 23.13], [-11.809, 5.166, 23.127], [-9.752, 6.404, 23.148], [-7.638, 7.62, 23.151], [-9.752, 3.928, 23.139], [-7.643, 5.17, 22.982], [-13.866, 6.408, 23.138], [-13.87, 3.924, 23.14], [-12.495, 6.386, 25.045], [-12.492, 3.944, 25.047], [-10.409, 5.164, 25.05], [-8.318, 6.378, 25.019], [-10.398, 7.616, 25.05], [-8.316, 3.953, 25.016], [-14.59, 5.164, 25.011], [-14.576, 7.614, 25.045], [-11.805, 7.613, 26.994], [-11.805, 5.164, 26.994], [-9.721, 6.389, 26.994], [-7.637, 7.613, 26.994], [-9.721, 3.94, 26.994], [-7.637, 5.164, 26.994], [-13.889, 6.389, 26.994], [-13.889, 3.94, 26.994], [-12.5, 6.388, 28.998], [-12.5, 3.94, 28.998], [-10.416, 5.164, 28.998], [-8.332, 6.388, 28.998], [-10.416, 7.613, 28.998], [-8.332, 3.94, 28.998], [-14.584, 5.164, 28.998], [-14.584, 7.613, 28.998]]}, "structure_relaxed_by_DFT": {"cell_angstrom": [[0.0, 4.897, 0.0], [-8.336, 0.0, 0.0], [0.0, 0.0, 34.498]], "elements": ["O", "O", "Si", "O", "Si", "O", "O", "Si", "O", "Si", "O", "O", "O", "O", "Si", "O", "Si", "O", "O", "Si", "O", "Si", "O", "O", "O", "O", "Si", "O", "Si", "O", "O", "Si", "O", "Si", "O", "O", "O", "O", "Si", "O", "Si", "O", "O", "Si", "O", "Si", "O", "O", "Co", "Co", "Co", "Co", "Co", "Co", "Co", "Co", "Co", "Co", "Co", "Co", "Co", "Co", "Co", "Co", "Co", "Co", "Co", "Co", "Co", "Co", "Co", "Co", "Co", "Co", "Co", "Co", "Co", "Co", "Co", "Co"], "positions_angstrom": [[-5.527, 2.805, 5.5], [-7.74, 1.498, 6.55], [-0.417, 0.959, 7.697], [-0.844, 4.324, 7.425], [-4.929, 3.761, 6.72], [-5.401, 0.38, 6.678], [-5.673, 2.808, 7.857], [-6.161, 1.785, 6.639], [-1.748, 1.863, 7.692], [-2.122, 3.423, 7.845], [-3.333, 3.756, 6.838], [-7.99, 1.087, 9.103], [-2.543, 3.732, 9.364], [-5.753, 1.016, 10.438], [-7.338, 0.741, 10.53], [-7.6, 4.087, 10.88], [-2.906, 3.867, 10.928], [-3.278, 0.513, 11.217], [-4.184, 2.96, 11.312], [-4.594, 1.408, 11.488], [-8.035, 1.65, 11.67], [-0.061, 3.191, 11.965], [-1.648, 3.438, 11.833], [-5.155, 1.138, 12.979], [-7.95, 3.576, 13.462], [-3.069, 0.956, 14.556], [-4.663, 0.72, 14.453], [-5.014, 4.065, 14.731], [-0.156, 3.821, 14.962], [-0.56, 0.472, 15.168], [-1.465, 2.923, 15.27], [-1.848, 1.376, 15.522], [-5.44, 1.608, 15.555], [-5.711, 3.164, 15.881], [-7.297, 3.432, 15.973], [-2.283, 1.216, 17.061], [-5.06, 3.531, 17.301], [-1.457, 1.308, 19.564], [-2.679, 0.926, 18.592], [-3.002, 4.255, 18.772], [-6.945, 4.243, 19.717], [-7.439, 0.394, 18.529], [-7.747, 2.867, 19.632], [-8.204, 1.35, 19.645], [-3.967, 1.821, 18.996], [-4.342, 3.366, 18.73], [-5.38, 3.939, 19.833], [-7.574, 0.385, 20.858], [-11.796, 7.628, 23.123], [-11.798, 5.18, 23.116], [-9.728, 6.417, 23.141], [-7.633, 7.637, 23.166], [-9.725, 3.951, 23.135], [-7.63, 5.188, 22.99], [-13.867, 6.408, 23.142], [-13.865, 3.95, 23.14], [-12.479, 6.402, 25.075], [-12.478, 3.957, 25.074], [-10.401, 5.179, 25.072], [-8.307, 6.387, 25.055], [-10.393, 7.629, 25.084], [-8.308, 3.97, 25.058], [-14.579, 5.178, 25.044], [-14.56, 7.628, 25.09], [-11.806, 7.624, 27.15], [-11.806, 5.176, 27.15], [-9.722, 6.4, 27.15], [-7.639, 7.624, 27.15], [-9.722, 3.952, 27.15], [-7.639, 5.176, 27.15], [-13.89, 6.4, 27.15], [-13.89, 3.952, 27.15], [-12.501, 6.4, 29.153], [-12.501, 3.952, 29.153], [-10.417, 5.176, 29.153], [-8.333, 6.4, 29.153], [-10.417, 7.624, 29.153], [-8.333, 3.952, 29.153], [-14.585, 5.176, 29.153], [-14.585, 7.624, 29.153]]}, "notes_on_the_results": {"warnings": ["The face's reconstructions come from short searches, so the film or the bare face may prefer yet another."], "why_null": "Values of work_of_adhesion_J_per_m2, work_to_part_J_per_m2, work_to_part_before_sides_relax_J_per_m2, work_to_part_by_PET_MAD_J_per_m2, given_back_as_sides_relax_J_per_m2, contact_angle_degrees, first_layer_above_highest_ceramic_atom_angstrom, first_layer_to_nearest_ceramic_atom, electron_barrier_with_HSE06_edges_eV and barrier_range_over_the_middle_atoms_eV that aren't known to be sound are left out."}, "run_times": ["search of a film's placings with PET-MAD (80 atoms): 59 s on 16 vCPUs (AMD EPYC).", "r²SCAN+rVV10 relaxation of a slab, 5 runs (32 to 80 atoms): 45 to 403 s each on 16 vCPUs (AMD EPYC).", "r²SCAN+rVV10 single point of a bare slab, 2 runs (48 atoms): 12 to 24 s each on 16 vCPUs (AMD EPYC, Intel Xeon).", "r²SCAN+rVV10 single point of a bare film, with spin, in the DFT code, 2 runs (32 atoms): 49 to 50 s each on 16 vCPUs (AMD EPYC).", "r²SCAN+rVV10 single point of a joined cell, with spin, in the DFT code, 2 runs (80 atoms): 161 to 175 s each on 16 vCPUs (Intel Xeon).", "r²SCAN+rVV10 single point of a crystal (12 atoms): 40 s on 16 vCPUs (Intel Xeon).", "HSE06 single point of a crystal (12 atoms): 16 s on 16 vCPUs (Intel Xeon).", "search of a film's placings with PET-MAD (80 atoms): 95 s on 16 vCPUs (AMD EPYC).", "r²SCAN+rVV10 relaxation of a joined cell, with spin, in the DFT code (80 atoms): 960 s on 16 vCPUs (Intel Xeon).", "r²SCAN+rVV10 relaxation of a bare slab, 2 runs (48 atoms): 33 to 101 s each on 16 vCPUs (AMD EPYC, Intel Xeon).", "r²SCAN+rVV10 relaxation of a bare film, with spin, in the DFT code, 2 runs (32 atoms): 297 to 346 s each on 16 vCPUs (Intel Xeon)."]}